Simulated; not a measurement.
{"formula": "MnSn2SbS5", "space_group": "Cmc2_1", "property": "Bader charges", "method": {"name": "r²SCAN+rVV10, with Bader's analysis of the density", "program": "our DFT code", "known_error": "In our tests on over 100 crystals, our DFT code's and VASP's mean charges of an element differed by 0.01 e in the median, and by about 0.3 e at most, in perchlorates, where our DFT code's match a calculation with all the electrons."}, "notes": ["Sites are numbered by element in the order of the structure's list, and are given only where an element's atoms differ by 0.05 e or more.", "A Bader charge is not an oxidation state: in a salt it's usually smaller, and in an alloy it also counts how the atoms share the space.", "Our own script averages the atoms' charges, and gives any maximum of the density on a bond between two like atoms of a non-metal or metalloid to those atoms.", "Electrons between the atoms, as in an electride, count as an atom's unless the density has a maximum there.", "The values leave out spin–orbit coupling.", "The remaining notes are on the crystal's structure and ground state.", "A non-collinear magnetic order, of which none was calculated, may be lower.", "r²SCAN+rVV10 can give a metal moments that are too large, or that the real one lacks, and can choose the wrong order."], "caution": "The crystal's structure or ground state is in some doubt; see the notes after the results.", "values": {"mean_charges_e": {"Mn": 1.2, "Sn": 1.05, "Sb": 1.3, "S": -0.92}, "charges_of_unlike_sites_e": {"Sn1": 1.0, "Sn2": 1.11}, "mean_basin_volumes_Å3": {"Mn": 11.7, "Sn": 23.0, "Sb": 21.1, "S": 26.8}}, "structure": {"cell": {"a": 3.874, "b": 17.596, "c": 12.485}, "sites": [["Mn", "4a", 0, 0.0628, 0], ["Sn", "4a", 0, 0.3592, 0.3138], ["Sn", "4a", 0, 0.3979, 0.9707], ["Sb", "4a", 0, 0.3045, 0.6802], ["S", "4a", 0, 0.0284, 0.3694], ["S", "4a", 0, 0.1598, 0.6686], ["S", "4a", 0, 0.192, 0.0289], ["S", "4a", 0, 0.2167, 0.3307], ["S", "4a", 0, 0.4761, 0.5902]], "relaxed_in": "r²SCAN+rVV10", "starting_structure": "a calculated one from the Alexandria database"}, "ground_state": {"method": "r²SCAN+rVV10", "program": "our DFT code", "energy_above_hull_meV_per_atom": 118, "magnetic_order": "antiferromagnetic"}, "notes_on_the_results": {"notes": ["The remaining notes are on the crystal's structure and ground state.", "Against the structure on which the magnetic orders were first compared, the lowest one's relaxation strains the crystal by up to 1.2% and shifts atoms by up to 0.09 Å.", "The ground state's bands, in r²SCAN+rVV10, touch or overlap only slightly, and that functional can close a real gap."]}, "run_times": {"this_property": ["Our DFT code, r²SCAN+rVV10 single point with Bader charges (36 atoms, 160 k-points, spin-polarised): 7.0 min on 16 vCPUs (AMD EPYC)."]}}